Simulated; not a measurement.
{"step": "SiFI* → SiF* + I*", "face": "NiSi₂(111)", "about": "Part of a network of reactions for the thermal atomic layer deposition of NiSi2 on itself. The slab was cut from the crystal at rev-vdW-DF2's lattice (a = 5.437 Å), and is 10.9 Å thick, with its lowest 50% of atoms held and Si outermost. In rev-vdW-DF2 it had the lowest surface energy of 18 endings of 9 low-index faces that aren't polar, each in its smallest cell, at chemical potentials midway between those of the film's equilibria with its two neighbouring solids. In rev-vdW-DF2's tests of this slab with Cl, CO and an adatom, a finer k-mesh than the energies' moved an energy of adsorption by up to 0.02 eV (2.5%), a wider cell (where the site was the same) by 0.009 eV (1.1%), and more held layers by 0.01 eV (1.2%), where the percentages are of those energies' mean size.", "method": "Plane-wave PAW DFT in our DFT code. rev-vdW-DF2 made the structures and vibrations, from starts that learned potentials proposed, and r²SCAN+rVV10, optB88-vdW and RPBE are single points on those structures. optB88-vdW is close kin to rev-vdW-DF2, so their agreement shows little, and RPBE has no dispersion, so it binds large fragments too weakly. A star marks what is adsorbed. Each fragment is alone in its cell on a clean face, where a film that grows is crowded and rough. Energies are electronic, with no zero-point energy unless they say so. The slab is Ni36Si72, with its lowest 54 atoms held, in a cell of 1.15 nm² by 27.5 Å, with a dipole correction. Its k-mesh is 2×2 shifted for structures and 3×3 shifted for energies, which are extrapolated from a Gaussian smearing of 0.2 eV. Each energy had a search for lower electronic states. rev-vdW-DF2's also tested for a magnet, and the other methods have spin only where it found one. Wavenumbers are with the slab held still, so by the reduced mass the stretch of a bond to one of its atoms is too low, by up to about half where that atom is much the lighter. Reactants and products are each at their lowest found, and apart, from runs that aren't among those timed here. Atoms count as bonded within 1.22 times the sum of their covalent radii plus 0.1 Å, and hollows of different stacking aren't told apart.", "search": "The learned potential PET-MAD began 18 scans and 40 guesses with the bonds half made, and refined the lowest, which it also tried at 24 other places. Another learned potential climbed from 32 copies of the lowest tops. DFT tried 2 of the lowest paths, and a lower one may exist. Moves between sites and conformers are taken to be faster than the step. One calculator jumped between all these structures, which is the likely cause of any warning on its trajectory's energy.", "known_errors": ["Against 15 barriers of small molecules on Ru, Rh, Ir and NiAl, derived from measurements (three are those of functionals that match molecular beams, one of them RPBE), the mean absolute error was 0.41 eV (46% of the mean size) in rev-vdW-DF2, 0.50 (55%) in r²SCAN+rVV10, 0.35 (39%) in optB88-vdW and 0.16 (18%) in RPBE. On average rev-vdW-DF2 put the 7 from the gas 0.56 eV (77%) too low, the 5 splittings on the surface 0.29 eV (31%) too low and the 3 recombinations 0.28 eV (22%) too high. In rev-vdW-DF2, 29 differences between them of over 0.2 eV (0.87 on average) were 58% off, and 86% had the right sign. So rev-vdW-DF2 missed our pass mark (0.2 eV and 25%, with differences under 50% off and 85% right in sign). RPBE met it. Trends between faces are barely tested. No measured case had a halogen, a precursor or a large ligand, or was on Mo or a silicide.", "A random 162 steps were searched again on PET-MAD alone, about three times as hard and from another seed. In rev-vdW-DF2 its top was over 0.1 eV lower (about 14% of a typical barrier) in 24, and that much higher in 11. Only 10 of the lower ones were converged saddles that lead to the products, and those were at most 0.5 eV lower.", "As a test of the program alone, VASP made r²SCAN+rVV10 single points on the same structures for 1099 steps of smaller fragments without spin. Its barriers differed from our DFT code's by a mean 0.004 eV (0.6% of their mean size), and by at most 0.03."], "outcome": "On the lowest proposed path DFT found no saddle, and its start relaxed straight to the products. The top is no stationary point: DFT relaxed it with its reacting coordinates held where PET-MAD's path was highest, and with springs on any other bond within the adsorbate that was about to part.", "top_above_the_reactants_eV": {"rev-vdW-DF2": -0.04, "r²SCAN+rVV10": -0.08, "optB88-vdW": -0.01, "RPBE": -0.01, "range": "0.07 eV, of values near zero (0.07 eV without RPBE)"}, "reaction_energy_eV": {"rev-vdW-DF2": -0.13, "r²SCAN+rVV10": -0.2, "optB88-vdW": -0.12, "RPBE": -0.1, "range": "0.10 eV, 73% of their mean size (0.08 eV without RPBE)", "signs": "agree"}, "rates": {"about": "By transition-state theory, at kT/h over the highest in free energy of the top and the two sides, with no tunnelling, diffusion or count of equivalent paths. Where two fragments meet, a constant is per site, and is to be multiplied by both coverages. The adsorbate's atoms vibrate harmonically on a rigid slab, with imaginary modes and those under 50 cm⁻¹ raised to that, which understates the entropy of what is loosely bound.", "°C": [200, 300, 400], "forward": {"rev-vdW-DF2_zero_point_change_to_the_top_eV": -0.01, "rev-vdW-DF2_prefactor_over_the_top_at_300_°C_per_s": "1.8e+12", "log10_rate_constant_per_s": {"rev-vdW-DF2": [12.7, 12.6, 12.6], "r²SCAN+rVV10": [13.0, 13.0, 12.9], "optB88-vdW": [12.4, 12.4, 12.4], "RPBE": [12.4, 12.4, 12.4], "range": [0.6, 0.6, 0.5], "range_without_RPBE": [0.6, 0.6, 0.5]}}, "backward": {"rev-vdW-DF2_zero_point_change_to_the_top_eV": 0.0, "rev-vdW-DF2_prefactor_over_the_top_at_300_°C_per_s": "1.1e+12", "log10_rate_constant_per_s": {"rev-vdW-DF2": [11.0, 11.1, 11.3], "r²SCAN+rVV10": [10.6, 10.9, 11.1], "optB88-vdW": [10.8, 11.0, 11.2], "RPBE": [11.1, 11.2, 11.3], "range": [0.5, 0.3, 0.2], "range_without_RPBE": [0.4, 0.2, 0.2]}}}, "in_rev-vdW-DF2": {"apart": {"SiFI*": "Si to 2 Si", "SiF*": "Si to 1 Ni and 2 Si", "I*": "I to 1 Si"}, "along_the_path": {"top": {"eV_against_the_top_on_the_structures_mesh": 0.0, "parting_Si2–I3_Å": 2.75, "bonded": "Si to 1 Ni and 2 Si; I to 1 Si"}, "after": {"eV_against_the_top_on_the_structures_mesh": -0.1, "parting_Si2–I3_Å": 3.85, "bonded": "Si to 1 Ni and 2 Si; I to 1 Si"}}, "at_the_top": {"bonds_to_the_slab_Å": {"Si2–Si(s)": [2.4, 2.4], "Si2–Ni(s)": [2.77], "I3–Si(s)": [2.86]}, "own_bonds_Å": {"F1–Si2": 1.61, "Si2–I3": 2.75}, "bader_charge_e": -0.17, "bader_charges_e": {"F1": -0.86, "Si2": 1.0, "I3": -0.32}, "work_function_eV": {"clean": 4.74, "with_it": 4.92}, "d_band_centre_of_the_bonded_atoms_when_clean_eV": -2.67, "largest_move_of_a_slab_atom_Å": 0.15, "wavenumbers_cm-1": "11 36 60 115 122 176 249 303 821", "structure_Å": "F1 0.00 0.00 2.87; Si2 0.86 0.50 1.60; I3 3.00 1.73 2.79; Ni(s) -0.26 -0.15 -0.85; Si(s) 1.72 -1.15 0.07; Si(s) -0.13 2.06 0.07; Si(s) 3.64 2.10 0.04"}}, "notes": ["In rev-vdW-DF2, r²SCAN+rVV10 the top lies below the reactants or the products, so the barrier is only the rise to the higher of those."], "run_times": ["a search for a fragment's poses with the learned potential PET-MAD (111 atoms): 296 s on 16 vCPUs (AMD EPYC).", "a search for a step's saddles with the learned potential PET-MAD (111 atoms): 4,345 s on 16 vCPUs (Intel Xeon).", "rev-vdW-DF2 search for a saddle and its ends in our DFT code, with the learned potential PET-MAD choosing the steps (111 atoms): 3,749 s on 16 vCPUs (Intel Xeon).", "rev-vdW-DF2 relaxation of a slab in our DFT code (108 atoms): 33 s on 16 vCPUs (AMD EPYC).", "rev-vdW-DF2 single point on a slab in our DFT code, with a search for lower electronic states, 3 runs (108 to 111 atoms): 26 to 340 s each on 16 vCPUs (AMD EPYC).", "r²SCAN+rVV10 single point on a slab in our DFT code, with a search for lower electronic states, 2 runs (108 to 111 atoms): 128 to 171 s each on 16 vCPUs (AMD EPYC).", "optB88-vdW single point on a slab in our DFT code, with a search for lower electronic states, 2 runs (108 to 111 atoms): 47 to 57 s each on 16 vCPUs (AMD EPYC).", "RPBE single point on a slab in our DFT code, with a search for lower electronic states, 2 runs (108 to 111 atoms): 45 to 52 s each on 16 vCPUs (AMD EPYC).", "searches for saddles and their ends with a learned potential, and not DFT (111 atoms): 14 s on one shared H100.", "rev-vdW-DF2 force constants of an adsorbate by finite differences in our DFT code (111 atoms): 407 s on 16 vCPUs (Intel Xeon)."]}